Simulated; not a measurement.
{"formula": "Ba2YAg5S6", "space_group": "C2/m", "property": "relaxed structure and formation energy", "method": {"name": "r²SCAN", "program": "dft", "known_error": "On compounds other than oxides and halides in our tests, it missed measured formation enthalpies by 0.06 eV per atom and volumes by 1.6% on average. Its competing phases and elements may have used any of our builds. Put on one zero, their energies agreed within 0.13 meV per atom in nine of ten, but about one magnetic run in fifty ended in another state."}, "notes": ["A learned potential took the relaxation's first steps, and DFT finished it. No distortion of lower symmetry was looked for, except any that an order of spins or orbitals brings, so the crystal may be unstable against one.", "The hull is built from a list of measured and predicted phases of these elements, in the same method. Most of those were relaxed by a learned potential and then loosely by DFT, which in a few left the potential's cell as it was.", "In our tests the cohesive energies of 22 transition metals missed by 0.4 eV per atom on average, and a compound carries its elements' errors in proportion.", "A label such as Ag1 counts that element's sites, in the structure's order.", "Our list of phases has no other structure of this formula, so none was compared.", "r²SCAN puts Cu's and Ag's filled d levels too high, so such a compound's gap is typically 0.6 to 1.1 eV too narrow, and can close."], "values": {"formation_energy_eV_per_atom": -1.242, "energy_above_hull_meV_per_atom": 0, "cohesive_energy_eV_per_atom": 4.12, "band_gap_eV": 1.63, "gap_is_direct": false, "least_direct_gap_eV": 1.85, "density_g_per_cm3": 5.58, "volume_Å3_per_atom": 23.28, "magnetic_order": "none", "dimensions_of_bonding": 3, "is_polar": false, "nearest_neighbours_Å": {"Ag–S": 2.39, "Y–S": 2.78, "Ba–S": 3.16}, "neighbours": {"Ag1": "2 S at 2.39 Å (180° apart) and 6 Ag (2 at 2.82 and 4 at 2.97 Å)", "Ag2": "4 S (2 at 2.57, 1 at 2.58 and 1 at 2.70 Å) and 1 Ag at 2.82 Å [AgS₄, with angles of 99, 103, 109 and 120°]", "Ag3": "4 S (1 at 2.58, 2 at 2.63 and 1 at 2.88 Å) and 2 Ag at 2.97 Å [AgS₄, with angles of 90, 97, 105 and 127°]", "Ba": "7 S (2 at 3.16, 3 at 3.20 and 2 at 3.29 Å)", "Y": "6 S (2 at 2.78 and 4 at 2.81 Å) [YS₆ octahedron, angles 84 to 96°]", "S1": "1 Ag at 2.58 Å, 2 Y at 2.81 Å and 3 Ba (1 at 3.20 and 2 at 3.29 Å)", "S2": "5 Ag at 2.39 to 2.88 Å and 2 Ba at 3.20 Å", "S3": "3 Ag (2 at 2.57 and 1 at 2.58 Å), 1 Y at 2.78 Å and 2 Ba at 3.16 Å"}, "shortest_distances_of_other_pairs_Å": {"Ag–Y": 3.51, "Ag–Ba": 3.8}, "lowest_mixture_of_other_formulas": [{"formula": "BaYAgS3", "space_group": "Cmcm", "share_of_atoms": 0.429, "formation_energy_eV_per_atom": -1.905, "structure_is_from": "OQMD"}, {"formula": "BaAg8S5", "space_group": "P2_1/m", "share_of_atoms": 0.333, "formation_energy_eV_per_atom": -0.473, "structure_is_from": "the Materials Project"}, {"formula": "BaAg2S2", "space_group": "R-3", "share_of_atoms": 0.238, "formation_energy_eV_per_atom": -1.079, "structure_is_from": "our own calculations"}], "energy_above_that_mixture_meV_per_atom": -11}, "structure": {"cell": {"a": 13.948, "b": 4.183, "c": 11.218, "beta": 95.14}, "sites": [["Ag", "2a", 0, 0, 0], ["Ag", "4i", 0.0185, 0, 0.2522], ["Ag", "4i", 0.3557, 0, 0.0419], ["Ba", "4i", 0.2537, 0, 0.7036], ["Y", "2d", 0, 0.5, 0.5], ["S", "4i", 0.1253, 0, 0.4527], ["S", "4i", 0.1586, 0, 0.1007], ["S", "4i", 0.4126, 0, 0.2673]], "relaxed_in": "r²SCAN", "before_relaxation": {"source": "a calculated one from the Materials Project", "space_group": "C2/m", "cell": {"a": 14.077, "b": 4.231, "c": 11.269, "beta": 95.03}, "sites": [["Ag", "2a", 0, 0, 0], ["Ag", "4i", 0.0187, 0, 0.2564], ["Ag", "4i", 0.3516, 0, 0.0376], ["Ba", "4i", 0.2514, 0, 0.7036], ["Y", "2d", 0, 0.5, 0.5], ["S", "4i", 0.1253, 0, 0.4544], ["S", "4i", 0.1581, 0, 0.1022], ["S", "4i", 0.4134, 0, 0.2652]]}}, "notes_on_the_results": {"notes": ["Through its 2 S, Ag1 shares corners with 8 Ag (Ag–S–Ag 67 to 139°) and 4 Ba. Through its 4 S, Ag2 shares edges with 3 Ba and 2 Y, and corners with 8 Ag (Ag–S–Ag 67 to 154°) and 3 Ba. Through its 4 S, Ag3 shares edges with 2 Ag and 3 Ba, and corners with 10 Ag (Ag–S–Ag 72 to 154°), 2 Ba and 1 Y. Through its 7 S, Ba shares faces with 2 Ba, edges with 6 Ag, 2 Ba and 3 Y, and corners with 7 Ag and 2 Y. Through its 6 S, Y shares edges with 4 Ag, 6 Ba and 2 Y, and corners with 2 Ag and 4 Ba.", "The formation energy is relative to fcc Ag, bcc Ba, hcp Y (ferromagnetic in r²SCAN, unlike the real metal; the moments lower that metal by about 40 meV per Y atom) and orthorhombic S₈.", "The BaAg₂S₂ in the mixture lies 27 meV per atom below a measured form, which is in space group P-3m1 (COD 1509711).", "The relaxed crystal is itself among the listed phases, one from the Materials Project, and the Materials Project or the COD lists a sample in its space group.", "No moments survive from a start with parallel spins.", "The band gap is indirect, from Γ to the zone-boundary point k = (1, 0, −0.5). The least direct gap lies at Γ. Here k is in the reciprocal axes of the conventional cell."]}, "run_times": {"relaxation_and_ground_state": ["r²SCAN single point (14 atoms, 36 k-points, spin-polarised): 19 s on 4 vCPUs (AMD EPYC).", "r²SCAN single point (14 atoms, 144 k-points): 8 s on 16 vCPUs (AMD EPYC).", "r²SCAN relaxation (14 atoms, 36 k-points, 5 steps): 9 s on 16 vCPUs (AMD EPYC).", "r²SCAN single point with band energies (14 atoms, 36 k-points, bands at 63 k-points): 9 s on 16 vCPUs (AMD EPYC).", "r²SCAN single point with band energies (14 atoms, 36 k-points, bands at 10 k-points): 16 s on 4 vCPUs (Intel Xeon).", "Together these used 9.3 vCPU-minutes."]}}